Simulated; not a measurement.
{"formula": "TaV2Te6", "space_group": "C2/m", "property": "electric field gradients and quadrupole couplings", "method": {"name": "r²SCAN+rVV10", "program": "dft", "known_error": "In our tests on 74 crystals, none a known magnet or with a U, 83 quadrupole couplings lay typically 10% from the measured ones, but small ones can be far off, and in four salts with nearly degenerate d orbitals Fe's Mössbauer splittings were mostly 1.6 to 3 times too large."}, "notes": ["The gradients are for atoms at rest. Vzz is the tensor's principal value of largest size. A coupling is the size of eQVzz/h, for the isotope's tabulated quadrupole moment Q (Stone, IAEA, INDC(NDS)-0833, 2021). A site's number counts its element's sites in the structure's order.", "Spin–orbit coupling is left out, which can move the gradients at and beside Ta and Te. In our tests it moved some heavy elements' by next to nothing, and Bi's in Bi₂Se₃ by over half.", "The gradients are those of the magnetic state, whose order, uneven filling of the orbitals or slight distortion can give a site a gradient or an asymmetry that the structure's symmetry forbids. Where it makes a site's atoms differ, the largest is given. An NQR line leaves out the hyperfine field of that order, which would split it.", "The remaining notes are on the crystal's structure and ground state.", "r²SCAN+rVV10 can give a metal moments that are too large, or that the real one lacks, and can choose the wrong order."], "caution": "Some of these results are doubtful; see the notes after them.", "values": {"sites": {"Ta": {"Vzz_1e21_V_per_m2": -18.7, "asymmetry": 0.15, "isotope": "181Ta", "quadrupole_coupling_size_MHz": 1435, "highest_NQR_line_MHz": 307}, "V": {"Vzz_1e21_V_per_m2": -3.75, "asymmetry": 0.93, "Vzz_axis": "towards a neighbouring Te", "isotope": "51V", "quadrupole_coupling_size_MHz": 4.71, "highest_NQR_line_MHz": 0.916}, "Te1": {"Vzz_1e21_V_per_m2": -8.89, "asymmetry": 0.04}, "Te2": {"Vzz_1e21_V_per_m2": 13.1, "asymmetry": 0.18}, "Te3": {"Vzz_1e21_V_per_m2": -10.3, "asymmetry": 0.6}}}, "structure": {"cell": {"a": 14.685, "b": 3.653, "c": 9.296, "beta": 108.41}, "sites": [["Ta", "2a", 0, 0, 0], ["V", "4i", 0.3485, 0, 0.6849], ["Te", "4i", 0.0153, 0, 0.3081], ["Te", "4i", 0.2984, 0, 0.3727], ["Te", "4i", 0.3539, 0, 0.978]], "relaxed_in": "r²SCAN+rVV10", "starting_structure": "a calculated one, made by putting other elements into a structure from the Materials Project or the Crystallography Open Database and relaxing it with the learned potential PET-OMat"}, "ground_state": {"method": "r²SCAN+rVV10", "program": "dft", "energy_above_hull_meV_per_atom": 59, "magnetic_order": "antiferromagnetic"}, "notes_on_the_results": {"notes": ["By Löwdin's projections, V's d orbitals hold 3.89 electrons, and dxy + dx²−y² − (dxz + dyz)/2 − dz² is −0.23, with z along the axis of Vzz. These counts move charge from anions to cations, so they compare only between sites with like neighbours, and to about 0.03 electron. A positive imbalance makes Vzz more positive, but uneven p orbitals, which aren't counted, often outweigh it.", "At Ta, Te1, Te2 and Te3, a coarser mesh of k-points may change the gradient by up to a quarter, or by 0.04 × 10²¹ V/m² where it is small.", "Where the asymmetry is near 1, Vzz's sign and axis say little."]}, "run_times": {"this_property": ["r²SCAN+rVV10 single point with electric field gradients, 2 runs (18 atoms, spin-polarised): 57 s (216 k-points) and 1.9 min (432 k-points) on 16 vCPUs (AMD EPYC).", "r²SCAN+rVV10 single point (18 atoms, 216 k-points, spin-polarised): 89 s on 16 vCPUs (AMD EPYC).", "Together these used 70 vCPU-minutes."]}}